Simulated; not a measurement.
{"formula": "OsS2", "space_group": "Pa-3", "property": "quasiparticle band gap", "method": {"name": "G₀W₀ from HSE06, without phonons or spin–orbit coupling, but for the values that name the coupling", "program": "dft", "known_error": "In our tests on six compounds of Fe, Ni or Ru without moments, G₀W₀ from HSE06 was always wider than the measured gap, by 0.1 to 0.9 eV."}, "notes": ["For the gap with spin–orbit coupling, each band edge is moved as the coupling moves it in r²SCAN.", "The DFT code gives the quasiparticle levels, and our own scripts extrapolate them in plane waves and k-points and interpolate them onto a denser mesh of k-points.", "Coordinates of k are in the reciprocal axes of the conventional cell.", "The remaining notes are on the crystal's structure and ground state.", "The ground state's two gaps alone don't show whether spin–orbit coupling has inverted the bands."], "caution": "The crystal's structure or ground state is in some doubt; see the notes after the results.", "structure": {"cell": {"a": 5.638}, "sites": [["Os", "4a", 0, 0, 0], ["S", "8c", 0.385, 0.385, 0.385]], "relaxed_in": "r²SCAN", "starting_structure": "a measured one from the Crystallography Open Database"}, "values": {"band_gap_eV": 0.72, "gap_type": "indirect", "valence_top_at": "near k = (0.45, 0, 0)", "conduction_bottom_at": "Γ", "least_direct_gap_eV": 1.11, "least_direct_gap_at": "Γ", "numerical_error_eV": 0.08, "quasiparticle_weight_at_valence_top": 0.78, "quasiparticle_weight_at_conduction_bottom": 0.81, "gap_between_the_same_states_in_HSE06_eV": 0.77, "gap_between_the_same_states_with_bare_exchange_eV": 5.7, "band_gap_with_spin_orbit_eV": 0.65, "least_direct_gap_with_spin_orbit_eV": 0.89}, "measured": ["Measured: optical gap 2.0 eV (pyrite, polycrystal).", "Measured: optical gap 2.0 eV (298 K).", "Measured: optical gap 2.0 eV (300 K, direct)."], "ground_state": {"method": "r²SCAN", "program": "dft", "energy_above_hull_meV_per_atom": 0, "band_gap_eV": 0.15, "band_gap_with_spin_orbit_eV": 0.08, "magnetic_order": "none"}, "notes_on_the_results": {"notes": ["On 54 k-points, with the screening and the empty bands cut off at 100 eV, G₀W₀'s gap is an unconverged 0.38 eV. Extrapolating the mesh, from 32 and 54 points, changes that by −0.01 eV. Extrapolating the basis, by runs with harder PAW files and cutoffs of up to 260 eV on a coarser mesh, and by a remainder that is fitted to higher cutoffs in small cells, changes it by +0.34 eV. The numerical error is about ±0.08 eV, mostly from the basis.", "With the coupling, r²SCAN's least direct gap is 0.22 eV. Its bands are taken not to be inverted, since the states on the gap's two sides don't exchange their weights on the elements.", "The remaining notes are on the crystal's structure and ground state.", "Learned potentials relaxed some other structures of this formula and put them higher, and DFT didn't calculate them, so one may still be lower."]}, "run_times": {"this_property": ["G₀W₀@HSE06 quasiparticle energies with their ground state, 2 runs (12 atoms, 463 bands, 100 eV screening cutoff): 76 s (4 k-points) and 7.0 min (32 k-points) on 4 vCPUs (Intel Xeon).", "G₀W₀@HSE06 quasiparticle energies with their ground state, 4 runs (12 atoms): from 60 s (4 k-points, 494 bands, 105 eV screening cutoff) to 25 min (4 k-points, 1,762 bands, 260 eV screening cutoff) on 16 vCPUs (Intel Xeon), summing to 32 min.", "r²SCAN single point with band energies, 3 runs (12 atoms): from 4 s (128 k-points, bands at 8 k-points) to 5 s (5×5×5 k-mesh, bands at 8 k-points) on 4 vCPUs, summing to 14 s.", "r²SCAN+SOC single point with band energies (12 atoms, 5×5×5 k-mesh, with a search for the band edges): 6 s on one H100 GPU.", "r²SCAN+SOC single point with band energies (12 atoms, 5×5×5 k-mesh, bands at 8 k-points): 11 s on 16 vCPUs (AMD EPYC).", "Together these used 9.2 vCPU-hours and 6 s of an H100."]}}